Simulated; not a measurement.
{"material": "amorphous Sb₄₆Te₅₄", "family": "selector and phase-change alloys", "design": {"base": "Te", "second": "Sb", "second_percent": 46, "third": null, "third_percent": 0, "fourth": null, "fourth_percent": 0}, "nominal_atomic_percent": {"Sb": 46.0, "Te": 54.0}, "method": "One cell of this glass, which learned potentials quenched from the melt and DFT then relaxed. One cell's values scatter about the glass's. The melts were cooled under a load, which was chosen to bring six trial glasses near their measured densities. So fast a quench leaves more disorder than a real glass has, and the composition may really crystallise or unmix. VASP then calculated the cells in r²SCAN+rVV10 at one k-point, without spin. A cell counts as relaxed if no force is over 0.15 eV/Å. A learned potential proposes how the ions follow a strain or a field, and directions in which it slides are pinned. That can leave one cell's modulus a fifth too high. The moduli are Voigt's averages, an upper bound. Neighbours are counted within 0.4 Å of the sum of their covalent radii but not across four-membered rings, and their means are over the atoms. The mean bond length averages each kind of bond's median. The formation energy is from the elements' crystals and molecules, whose runs had their own cutoff and k-meshes, with no correction. The electrons' responses are plain r²SCAN's. The spectrum is of independent electrons on a finer mesh, with the empty bands raised by HSE06's shift. Tauc's line is fitted where α is 100,000 to 400,000 per cm. The index is at 1550 nm, from that spectrum alone. The index leaves out the defects' absorption, below the Tauc gap or under 0.25 eV in r²SCAN. A nearly gapless cell's index can be a fifth from the others'.", "check_against_measurements": {"summary": "Against measurements on chalcogenide films and glasses, this method's mean error, and its root-mean-square error in a change, were: density 3% low and 4% (32 cases, and 1 with no value); Young's modulus 14% low and 20% (32 cases); index 7% high and 11% (18 cases); dielectric constant κ 4% high and 24% (8 cases, and 2 with no value); Tauc gap 22% low and 29% (27 cases). Over amorphous materials of all sorts, they were 1% high and 2% for 50 bond lengths, and 1% high and 13% for 53 coordination numbers. Between like materials the Tauc gap did no better than predicting no change. There were too few cases to judge dielectric constant κ. No formation energy or thermal conductivity was compared.", "properties": {"density": {"bar": "met", "least_change_taken_as_resolved": "10%"}, "Young's modulus": {"bar": "missed, with an error in a change of 20%, against a bar of 13% and 44% for predicting no change", "least_change_taken_as_resolved": "22%"}, "refractive index": {"bar": "missed, with an error in a change of 11%, against a bar of 3.5% and 22% for predicting no change", "least_change_taken_as_resolved": "13%"}, "mean bond length": {"bar": "missed, with an error in a change of 2.7% among films, against a bar of 2% and 22% for predicting no change", "least_change_taken_as_resolved": "4%"}, "mean coordination number": {"bar": "missed, with an error in a change of 13% (15% among films), against a bar of 10% and 69% for predicting no change", "least_change_taken_as_resolved": "17%"}}, "failed": {"Tauc gap, between like materials": "an error in a change of 29%, against a bar of 9% and 24% for predicting no change"}}, "atoms_in_the_cell": {"Sb": 46, "Te": 54}, "density_g_per_cm3": 5.916, "youngs_modulus_gpa": 24.011, "mean_coordination": 2.84, "mean_bond_length_angstrom": 2.914, "formation_energy_ev_per_atom": 0.002, "refractive_index": 5.217, "tauc_gap_ev": 0.637, "bulk_modulus_gpa": 19.533, "shear_modulus_gpa": 9.27, "hse06_gap_between_levels_at_gamma_ev": 0.581, "failures": ["It gave no response to a field. Its ε∞ was very uneven or far too large, as a level in the gap can make it, and is left out."], "structure_from_the_learned_potential": {"cubic_cell_side_angstrom": 14.926, "positions_angstrom": {"Sb": [[5.913, 4.476, 3.239], [2.268, 9.372, 8.206], [12.64, 3.232, 13.258], [12.353, 9.973, 14.309], [2.643, 9.292, 13.072], [9.298, 9.188, 11.236], [1.471, 6.886, 0.149], [9.644, 4.166, 5.262], [13.376, 2.32, 3.494], [2.698, 14.765, 10.069], [3.769, 6.747, 11.636], [12.149, 3.548, 9.082], [6.544, 11.137, 3.526], [14.106, 1.51, 8.397], [1.519, 5.133, 4.664], [13.019, 5.982, 3.653], [13.44, 10.455, 4.727], [4.098, 1.411, 13.575], [13.702, 9.274, 10.148], [12.922, 13.936, 0.453], [10.218, 8.172, 5.636], [8.529, 0.771, 9.452], [7.632, 5.22, 10.35], [5.49, 13.208, 14.871], [2.127, 9.229, 3.67], [0.031, 0.094, 4.484], [14.448, 12.655, 7.748], [9.291, 12.149, 0.018], [0.377, 2.335, 1.286], [7.943, 13.123, 10.655], [11.888, 6.411, 12.622], [4.133, 2.386, 7.373], [5.02, 9.022, 0.006], [1.546, 11.339, 0.034], [7.421, 1.648, 1.065], [5.213, 1.394, 9.919], [10.29, 1.901, 0.36], [3.756, 11.949, 6.462], [2.353, 4.262, 8.699], [10.862, 1.896, 11.071], [3.573, 3.566, 1.825], [6.541, 0.18, 6.822], [4.107, 11.183, 11.411], [9.105, 6.643, 1.851], [10.515, 14.453, 7.699], [7.51, 10.483, 7.26]], "Te": [[1.203, 11.715, 5.024], [10.334, 14.498, 13.55], [10.767, 4.334, 2.486], [4.253, 0.775, 1.435], [11.181, 11.172, 11.989], [8.014, 6.697, 4.528], [2.957, 13.741, 13.183], [7.776, 13.592, 1.905], [9.359, 4.01, 12.279], [1.111, 11.311, 9.996], [6.918, 4.552, 0.586], [14.46, 1.181, 13.71], [5.253, 3.945, 11.288], [2.484, 4.877, 13.406], [11.31, 0.535, 2.651], [14.171, 8.159, 12.852], [6.784, 0.594, 13.172], [3.371, 6.285, 6.473], [12.531, 10.279, 7.432], [8.447, 3.669, 8.07], [9.777, 8.115, 13.894], [13.952, 4.702, 11.167], [11.496, 8.224, 2.769], [1.138, 2.164, 10.535], [0.597, 14.092, 1.857], [11.88, 5.766, 6.35], [11.535, 1.944, 6.452], [5.694, 13.118, 8.822], [4.803, 9.081, 9.489], [2.602, 2.534, 4.286], [5.063, 9.492, 5.429], [7.747, 9.471, 1.557], [9.65, 11.621, 8.964], [8.772, 14.156, 5.46], [6.408, 10.913, 13.195], [0.03, 7.932, 5.235], [14.194, 12.132, 13.363], [0.045, 9.577, 1.691], [0.091, 4.157, 7.001], [6.26, 7.204, 12.857], [7.335, 2.195, 4.082], [0.649, 7.333, 9.358], [3.374, 6.728, 2.286], [14.198, 5.138, 0.724], [8.31, 7.872, 7.89], [4.067, 11.328, 1.86], [4.849, 13.891, 4.731], [1.957, 14.653, 7.328], [12.732, 13.439, 5.299], [11.155, 7.341, 10.048], [9.221, 10.856, 5.006], [5.821, 4.709, 7.035], [13.105, 14.133, 9.875], [11.428, 11.757, 1.81]]}}, "structure_relaxed_by_dft": {"cubic_cell_side_angstrom": 15.192, "positions_angstrom": {"Sb": [[6.075, 4.512, 3.402], [2.382, 9.551, 8.306], [13.182, 3.316, 13.642], [12.683, 10.067, 14.475], [2.719, 9.482, 13.361], [9.633, 9.413, 11.546], [1.333, 6.821, 0.043], [9.914, 4.293, 5.419], [13.571, 2.308, 3.258], [2.52, 14.916, 10.165], [4.024, 6.526, 11.908], [12.386, 3.556, 9.263], [6.682, 11.38, 3.562], [14.337, 1.554, 8.563], [1.366, 5.255, 4.805], [13.125, 6.192, 3.697], [13.597, 10.745, 4.899], [4.136, 1.398, 13.763], [14.04, 9.43, 10.254], [13.088, 14.068, 0.415], [10.255, 8.4, 5.947], [8.889, 0.814, 9.787], [7.929, 5.5, 10.625], [5.499, 13.463, 0.071], [1.994, 9.389, 3.81], [15.042, 0.166, 4.612], [14.659, 12.906, 7.914], [9.389, 12.229, 0.065], [0.524, 1.868, 1.302], [8.135, 13.514, 10.991], [12.168, 6.502, 12.753], [4.196, 2.361, 7.452], [5.18, 9.243, 15.051], [1.64, 11.491, 0.024], [7.529, 1.649, 0.9], [5.063, 1.091, 9.962], [10.427, 1.853, 0.254], [3.858, 12.531, 6.553], [2.498, 4.326, 8.762], [11.103, 1.969, 11.32], [3.722, 3.735, 1.945], [6.736, 0.572, 6.389], [4.112, 11.359, 11.638], [9.303, 6.856, 2.034], [10.71, 14.662, 7.93], [7.384, 10.765, 7.506]], "Te": [[1.153, 11.803, 5.259], [10.599, 14.628, 13.861], [10.9, 4.436, 2.603], [4.223, 0.784, 1.324], [11.611, 11.327, 12.107], [8.19, 6.833, 4.707], [3.069, 13.966, 13.409], [7.976, 13.834, 1.894], [9.63, 4.143, 12.483], [1.125, 11.439, 10.104], [7.005, 4.552, 0.683], [14.85, 1.087, 13.838], [5.531, 4.15, 11.264], [2.579, 4.815, 13.671], [11.426, 0.561, 2.592], [14.475, 8.23, 12.985], [6.895, 0.795, 13.376], [3.392, 6.3, 6.484], [12.729, 10.517, 7.607], [8.484, 3.918, 8.295], [10.163, 8.279, 14.161], [14.238, 4.723, 11.406], [11.55, 8.444, 2.957], [1.205, 2.22, 10.612], [0.544, 14.233, 2.095], [12.154, 5.801, 6.374], [11.697, 1.956, 6.696], [5.924, 13.686, 8.927], [4.881, 9.288, 9.712], [2.397, 2.653, 4.24], [5.132, 9.862, 5.508], [7.949, 9.696, 1.617], [9.654, 11.817, 9.302], [8.998, 14.316, 5.671], [6.501, 11.191, 13.387], [15.051, 8.129, 5.272], [14.558, 12.327, 13.608], [0.098, 9.689, 1.632], [0.109, 4.267, 7.246], [6.351, 7.233, 13.326], [7.612, 2.227, 4.092], [0.782, 7.51, 9.444], [3.125, 6.646, 2.368], [14.34, 5.052, 0.661], [8.244, 8.158, 8.073], [4.198, 11.668, 1.942], [4.998, 14.287, 4.671], [1.902, 14.844, 7.373], [12.915, 13.693, 5.461], [11.398, 7.502, 10.187], [9.252, 11.011, 5.296], [5.954, 4.706, 7.138], [13.382, 14.415, 10.059], [11.655, 11.894, 1.718]]}}, "run_times": ["melt and quench on a learned NEP in LAMMPS, and an anneal on PET-MAD-S 1.6, 6 runs (100 atoms): 1,187 to 1,518 s each on 4 vCPUs (AMD EPYC).", "r²SCAN+rVV10 relaxation in VASP, 6 runs (100 atoms): 780 to 1,981 s each on 16 vCPUs (AMD EPYC, Intel Xeon).", "r²SCAN response to a field in VASP, 2 runs (100 atoms): 5,976 to 6,440 s each on 16 vCPUs (AMD EPYC).", "r²SCAN+rVV10 force constants in VASP, 2 runs (100 atoms): 535 to 867 s each on 16 vCPUs (AMD EPYC).", "r²SCAN+rVV10 elastic constants in VASP, 6 runs (100 atoms): 1,031 to 1,625 s each on 16 vCPUs (AMD EPYC, Intel Xeon).", "HSE06 levels in VASP, 4 runs (100 atoms): 154 to 185 s each on 16 vCPUs (AMD EPYC, Intel Xeon).", "r²SCAN optical spectrum in VASP, 4 runs (100 atoms): 399 to 781 s each on 16 vCPUs (AMD EPYC, Intel Xeon).", "r²SCAN response to a field in VASP, with no result, 2 runs: 60 to 122 s each on 16 vCPUs (AMD EPYC, Intel Xeon)."]}